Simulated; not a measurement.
{"material": "amorphous C₆₃Si₃₂H₅ at 2.462 g/cm³", "nominal_atomic_percent": {"C": 63.0, "H": 5.0, "Si": 32.0}, "how_its_cells_were_made": "Learned potentials (NEPs) cooled 6 melts of about 105 atoms (starting temperature 3600 to 4000 K) at 8.8 to 130 K/ps, at the stated density. Of several coolings of each, the amorphous one of lowest energy was annealed by the learned potential PET-MAD. The amorphous ones were 4 from NEP89 and 1 from the NEP fitted to PBEsol. VASP, in r²SCAN+rVV10 without spin, then relaxed each glass's atoms at 0 K. Springs hindered gas molecules from forming while it was hot. The density is an input. So fast a quench leaves far more dangling bonds than a real film has, and the composition may really crystallise or unmix.", "remarks": ["Some of these results are doubtful; see the notes after them."], "cell": "Number 5 of 5. One cell's values scatter about the glass's.", "atoms_in_the_cell": {"C": 67, "H": 6, "Si": 34}, "structure": {"method": "A learned potential's quench, last relaxed in r²SCAN+rVV10 by our DFT code.", "cubic_cell_side_angstrom": 10.6, "positions_angstrom": {"C": [[0.84, 7.13, 5.21], [5.51, 0.74, 1.71], [7.09, 8.95, 2.0], [4.04, 7.04, 6.69], [9.8, 2.03, 0.09], [1.12, 6.12, 8.09], [1.37, 5.41, 2.08], [3.8, 6.95, 9.34], [4.52, 7.13, 1.61], [7.7, 9.14, 6.42], [1.98, 5.64, 0.62], [1.6, 1.12, 7.67], [4.91, 6.45, 5.78], [10.03, 8.43, 1.0], [3.21, 1.03, 3.23], [1.97, 7.63, 3.21], [0.13, 3.25, 4.05], [4.04, 8.64, 1.35], [9.9, 4.96, 10.11], [4.44, 9.12, 10.57], [3.85, 2.03, 3.86], [7.61, 9.5, 9.33], [2.21, 9.53, 7.01], [8.84, 4.19, 1.92], [9.17, 6.26, 7.02], [0.55, 2.74, 0.76], [10.22, 3.34, 7.66], [6.75, 4.79, 5.78], [0.72, 6.64, 2.79], [7.8, 6.76, 7.46], [4.58, 8.24, 9.5], [9.33, 3.5, 4.74], [1.85, 7.86, 4.67], [7.26, 3.64, 9.75], [4.93, 2.27, 8.45], [7.28, 7.94, 7.02], [5.7, 5.49, 6.36], [2.42, 0.3, 2.55], [7.25, 5.37, 4.46], [5.05, 2.71, 4.05], [2.66, 0.26, 7.28], [5.86, 0.1, 6.93], [9.65, 0.57, 0.58], [0.51, 0.62, 8.33], [5.68, 1.44, 9.56], [7.43, 6.4, 0.67], [0.25, 6.13, 4.29], [5.11, 6.81, 4.39], [10.04, 7.2, 1.98], [4.11, 6.22, 7.99], [6.68, 6.28, 8.5], [6.43, 9.83, 6.04], [2.42, 3.99, 6.11], [6.09, 1.95, 1.92], [8.45, 1.19, 7.74], [2.22, 3.81, 8.91], [6.35, 6.33, 3.78], [0.96, 9.03, 7.39], [4.89, 4.36, 0.04], [3.18, 1.49, 10.58], [5.49, 5.43, 7.81], [6.39, 2.5, 3.33], [0.31, 0.1, 0.86], [2.52, 4.96, 3.06], [0.64, 9.33, 1.11], [0.13, 9.78, 8.34], [7.26, 3.75, 6.59]], "H": [[9.34, 7.5, 2.77], [7.55, 7.28, 0.03], [3.07, 4.09, 2.68], [7.67, 9.09, 2.93], [0.47, 2.21, 4.13], [6.83, 1.66, 3.9]], "Si": [[7.89, 3.8, 3.47], [3.65, 2.96, 9.63], [0.31, 7.3, 6.94], [6.21, 3.64, 8.11], [1.45, 4.51, 4.57], [2.26, 9.09, 2.06], [6.42, 7.13, 2.0], [8.78, 9.91, 7.8], [6.01, 2.84, 0.27], [3.17, 8.47, 5.87], [6.87, 0.54, 8.53], [5.4, 9.68, 2.45], [1.1, 4.25, 10.34], [3.59, 6.57, 3.13], [4.63, 0.4, 0.04], [6.28, 8.19, 8.64], [9.84, 1.86, 8.78], [3.87, 5.83, 0.37], [4.33, 1.15, 7.05], [8.82, 2.8, 6.49], [1.72, 1.32, 0.94], [8.78, 3.55, 0.11], [0.05, 3.79, 2.24], [9.14, 5.83, 1.04], [1.43, 2.95, 7.45], [3.87, 2.85, 5.51], [5.15, 9.11, 4.74], [2.6, 5.13, 7.65], [6.57, 5.3, 10.08], [9.2, 5.46, 5.12], [10.1, 5.13, 8.27], [0.46, 8.66, 9.97], [1.85, 6.89, 9.68], [8.41, 9.58, 0.55]]}}, "density": {"method": "It's an input.", "g_per_cm3": 2.46}, "pressure": {"method": "The static pressure at that density, in r²SCAN+rVV10 by our DFT code.", "known_error": "It was within 1.5 GPa of VASP's in 19 films. It depends on the quench, and isn't a prediction of a deposited film's stress.", "gpa": -3.1}, "thermal_conductivity": {"method": "Calculated by the harmonic theory of Allen and Feldman, in r²SCAN+rVV10 without spin, by our plane-wave PAW DFT code. That relaxed the cell's atoms again at its volume, to 0.003 eV/Å, and found its force constants by perturbation theory, at 500 eV and the k-point (¼, ¼, ¼). They were interpolated to 4×4×4 wavevectors. The long-ranged forces of the Born charges are left out in this cell, where the filled and empty levels at that k-point, which may be a defect's, lie within 0.5 eV, and the levels there are smeared by 0.05 eV. A mode's diffusivity sums its couplings to the others by the heat flux, and we gave that sum's delta function a Gaussian's standard deviation of 1.9 meV, which is four spacings of the lower half of the modes. The modes have Bose–Einstein statistics, and the structure is frozen at every temperature. Anharmonicity, the long free paths of sound waves, any electrons' heat and a film's interfaces are left out.", "known_error": "It failed its check, and can read far too low. For 17 films of silicon nitride, silicon and carbon at room temperature, it gave a median 0.7 of the measured value, and 0.4 to 1.0 for eight in ten. It told them apart no better than one constant does. Hydrogenated silicon came out at a third of the measured value, and a bulk diamond-like carbon at under a tenth. Three carbon films read 0.8 to 1.5 at room temperature, and 0.4 to 0.9 at 100 K.", "cautions": ["Some of these results are doubtful; see the notes after them."], "at_300_k_w_per_m_k": 1.14, "along_x_y_and_z_at_300_k_w_per_m_k": [1.17, 1.19, 1.05], "by_temperature_w_per_m_k": {"100 K": 0.454, "150 K": 0.718, "200 K": 0.91, "250 K": 1.04, "300 K": 1.14, "400 K": 1.25, "500 K": 1.32, "600 K": 1.36}, "notes_on_the_results": {"cautions": ["In this cell, halving or doubling the Gaussian changes the value at 300 K by 11%.", "In this cell, halving or doubling the Gaussian changes the value at 100 K by 24%."]}}, "notes_on_the_results": {"remarks": ["1 of the 6 melts ended with crystallites or stacked layers, and is left out."]}, "run_times": ["r²SCAN+rVV10 relaxation, perturbation theory and Allen–Feldman sums in our DFT code (107 atoms): 472 s on 16 vCPUs (AMD EPYC)."]}